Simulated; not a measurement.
{"formula": "BaGe2O5", "space_group": "Cmce", "property": "point defect", "of": {"defect": "K on Ba's site"}, "method": {"name": "r²SCAN supercell at one k-point, searched from several starting structures in PBEsol, relaxed in VASP, given its energies by single points in our DFT code, corrected for its size, and set against HSE06's band edges", "program": "VASP 6.6.1 for the supercells' structures, with our DFT code for their energies, our DFT code for the band edges and the permittivity, and pydefect 0.10.1 for the correction", "known_error": "Twenty-four acceptors' levels were 0.26 eV from measured ones on average, and mostly too deep, and localised holes were up to 0.8 eV too deep; formation energies were 0.5 eV off for Schottky and Frenkel pairs, nearly all in halides, and a like calculation of neutral oxygen vacancies was 0.8 eV off. All those tests but the oxygen vacancies' had VASP's energies for the supercells, and not our DFT code's. The cells weren't relaxed again in our DFT code, which would usually change the energies only slightly. A capture's relaxation and emission peak are more sensitive to that."}, "notes": ["Charges from +1 to −1 were calculated, in a supercell of 96 atoms whose images lie 9.7 Å apart. There, at one mean-value k-point, away from Γ, VASP relaxed eight defect structures with PBEsol, and then, with r²SCAN, the best at each charge that the defect held. A relaxation stops, often at its first step in the second functional, once it is predicted to gain under 4 meV more in the first or 8 meV in the second, and that gain is counted. One that runs out of steps may have up to 50 meV left. The size correction (after Kumagai and Oba) uses a static permittivity of 11.1 to 14.9 by axis.", "The remaining notes are on the crystal's structure and ground state.", "The measured crystal that matches it was made under high pressure, and may be only metastable at normal pressure.", "The gap in r²SCAN is typically 20 to 30% too narrow, by our tests."], "caution": "Some of these results are doubtful; see the notes after them.", "structure": {"cell": {"a": 5.546, "b": 9.874, "c": 14.359}, "sites": [["Ba", "8f", 0, 0.1629, 0.0806], ["Ge", "8f", 0, -0.0041, 0.359], ["Ge", "8f", 0, 0.1721, 0.8176], ["O", "8e", 0.25, 0.2536, 0.25], ["O", "8f", 0, -0.0055, 0.2386], ["O", "8f", 0, 0.1676, 0.3989], ["O", "16g", 0.2437, 0.0903, 0.9063]], "relaxed_in": "r²SCAN", "starting_structure": "a measured one from the Crystallography Open Database"}, "values": {"host_band_gap_eV": 3.91, "stable_charges": [0, -1], "further_charges_may_be_stable": true, "transition_levels": [{"charges": "0/-1", "above_valence_band_eV": 1.09, "below_conduction_band_eV": 2.82, "kind": "hole localised at the defect"}], "formation_energy_with_fermi_level_at_valence_band_top_eV": {"0": 1.48, "-1": 2.57}, "formation_energy_with_fermi_level_in_mid_gap_eV": 0.62, "growth_for_these_energies": {"favours_the_defect": "most", "chemical_potentials_from_elements_at_0_K_eV": {"K": -2.74, "Ba": -5.79}, "in_equilibrium_with": ["the phases into which the crystal would decompose, in its place", "O₂ gas at 1000 K and 1 bar", "solid BaGeO₃ from OQMD", "solid K₂BaGe₈O₁₈ from the Materials Project"]}, "unpaired_electrons": {"0": 1, "-1": 0}, "capture_of_a_carrier": {"charge_before": 0, "captures": "electron", "zero_phonon_line_eV": 2.82, "relaxation_energy_eV": 1.28, "mean_phonon_energy_meV": 54, "huang_rhys_factor": 23.5, "classical_barrier_to_nonradiative_capture_eV": 0.46, "emission_peak_if_radiative_eV": 1.54, "emission_width_at_300_K_eV": 0.7}}, "ground_state": {"method": "r²SCAN", "program": "our DFT code", "energy_above_hull_meV_per_atom": 29, "magnetic_order": "none"}, "notes_on_the_results": {"notes": ["Aligned by the mean electrostatic potential, HSE06's valence-band top lies 0.86 eV below r²SCAN's, and its conduction-band bottom 0.31 eV above r²SCAN's, whose gap is 2.74 eV with the supercell's settings. Unless it is said below, a deep level stays put while those edges move, so its depth changes by that edge's shift.", "The formation energies and levels are from single points in our DFT code with r²SCAN, at the same k-point, on the structures that VASP relaxed: the perfect cell's and the defect's at charges of +1, 0 and −1, and also as the trapped hole distorts it. The elements' energies are our DFT code's too, as the chemical potentials are. The structures, the spins, the orbitals that decide which states count and the relaxation that follows a capture are VASP's. So are r²SCAN's own gap and band edges above, and the energy by which the perfect crystal traps a carrier, which therefore compares only roughly with the energies here.", "At the level (0/−1) the hole is localised on a single O (one with 1 Ba, 2 Ge and 1 K neighbours). Its energy is taken from the orbital that it empties, in the distorted cell with that orbital filled, since r²SCAN would spread it out, and moves with the valence-band top from r²SCAN to HSE06. It isn't known whether the defect can turn positive, since no starting structure put a second hole into the first one's distortion.", "At a charge of −1, it has 12 O at 2.80 to 3.09 Å and 3 Ge at 3.30 to 3.38 Å, where Ba had 12 O at 2.79 to 3.10 Å and 3 Ge at 3.34 to 3.40 Å. At a charge of 0 the defect has the localised hole. 75% of its orbital is on one O, with 8% on another O nearby. The first O's 2 bonds to Ge, of 1.84 Å, lengthen by 0.11 Å, its bond to Ba, of 2.87 Å, lengthens by 0.05 Å, and its bond to K, of 3.04 Å, lengthens by 0.19 Å.", "These energies put the crystal 29 meV per atom above its competing phases of other formulas, which is within the functional's error, so it is taken as level with them, which narrows the chemical potentials' range or fixes them.", "At a charge of 0 the defect can capture an electron from the conduction-band bottom, which frees 2.82 eV. The atoms then move, by 3.1 amu^½ Å in mass-weighted distance, and give 1.28 eV to phonons, so the emission peaks at 1.54 eV. Of that relaxation, 0.31 eV is the correction for the cell's size, mostly for the ions' polarisation beyond it. The motion and its forces are only those within the cell. By the forces that set off that motion, the phonons' mean energy is 54 meV, and so the Huang–Rhys factor is 24. That makes the band 0.62 eV wide at half its height in the cold, and 0.70 eV at 300 K. The two states' parabolas cross 0.46 eV up, which is the classical barrier to capture without light. Any error in HSE06's gap passes into these energies. Stiff modes rule the phonons' mean energy, so the Huang–Rhys factor is a lower bound. In our tests in GaN, this method's emission peaks were 0.15 to 0.9 eV too low.", "By this method a hole also traps itself in the perfect crystal, by 0.73 eV, so no more than the rest of its depth binds it to the defect.", "O₂ is taken as no richer than at 1000 K and 1 bar, and all else is at 0 K. With the Fermi level less than 1.34 eV below the conduction-band bottom its energy is below zero, so it would form until it had pushed the Fermi level back.", "Only the nearest neighbours are listed, so longer bonds may be left out. HSE06 often makes so wide a gap too narrow, by a few tenths of an eV or, in the widest, by over 2 eV, so levels may lie further from one edge or both than is given, and one just inside the true gap may be missed. The edges' error also passes into the formation energies of charged states, and of those with a shallow or localised carrier."]}, "run_times": {"this_property": ["Our DFT code, r²SCAN single point, 6 runs: from 18 s (32 atoms, 32 k-points) to 3.0 min (96 atoms, 1 k-point, spin-polarised) on 4 vCPUs, summing to 7.7 min.", "Our DFT code, HSE06 single point (32 atoms, 32 k-points): 2.7 min on 16 vCPUs (AMD EPYC).", "Our DFT code, r²SCAN single point with band energies, 2 runs (32 atoms, 54 k-points): 33 s (bands at 4 k-points) and 96 s (bands at 13 k-points) on 4 vCPUs.", "Our DFT code, r²SCAN DFPT Γ-point phonons, permittivity and Born charges with their ground state (32 atoms, 50 k-points, further k-points of its own for the field's response): 3.4 min on 16 vCPUs (AMD EPYC).", "pydefect, finite-size charge corrections, 17 runs: 2 to 8 s each on 4 vCPUs (AMD EPYC), summing to 56 s.", "Its runs, timed or not, include those on the perfect crystal, and any on an element, but not those behind its hull of competing phases."]}}